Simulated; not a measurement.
{"formula": "La8BiSb5", "space_group": "I-4", "property": "plasma frequency and Fermi velocity", "method": {"name": "r²SCAN+rVV10", "program": "The DFT code and BoltzTraP2 26.3.1", "known_error": "In our tests on 28 metals, its plasma frequencies missed the measured ones by 13% in the median and were mostly too high, most of all in the magnets Fe and FeSn, at 1.7 and 2.6 times the measured."}, "notes": ["BoltzTraP2 interpolated the bands from 186 irreducible k-points. The sums over the Fermi surface are at 300 K, without spin–orbit coupling. The plasma frequency is Drude's, unscreened. All electrons are taken to have one mean free path λ, which isn't calculated. Correlations that make electrons heavier are left out.", "These are the figures of the magnetic order that is given, and can change much with that order."], "caution": "The crystal's structure or ground state is in some doubt; see the notes after the results.", "values": {"plasma_frequency_eV": 1.83, "rms_fermi_velocity_1e5_m_per_s": 1.94, "resistivity_times_mean_free_path_1e-16_ohm_m2": 30.3, "lowest_plasma_frequency_eV": 1.81, "highest_plasma_frequency_eV": 1.86, "resistivity_times_mean_free_path_along_best_axis_1e-16_ohm_m2": 29.9, "resistivity_times_mean_free_path_along_worst_axis_1e-16_ohm_m2": 30.5, "spin_polarisation_of_current_percent": -3}, "structure": {"cell": {"a": 9.709, "c": 9.69}, "sites": [["La", "8g", 0.0696, 0.326, 0.9439], ["La", "8g", 0.0719, 0.1809, 0.3059], ["Bi", "2a", 0, 0, 0], ["Sb", "2c", 0, 0.5, 0.25], ["Sb", "8g", 0.1268, 0.248, 0.6257]], "relaxed_in": "r²SCAN+rVV10", "starting_structure": "a calculated one from the Alexandria database"}, "ground_state": {"method": "r²SCAN+rVV10", "program": "dft", "energy_above_hull_meV_per_atom": 5, "magnetic_order": "ferromagnetic", "kind_of_order_is_decided_in_this_method": false}, "notes_on_the_results": {"notes": ["The plasma frequency is 1.81 eV in the ab plane and 1.86 along c, with a root mean square of 1.83.", "The resistivity times λ is 30.5 × 10⁻¹⁶ Ω m² in the ab plane and 29.9 along c, with a harmonic mean of 30.3.", "The mean plasma frequency is 1.27 eV for the majority spin and 1.31 eV for the minority spin, which add in squares. In these sums the two spins have 0.55 and 0.56 states per eV and atom, with root-mean-square velocities of 1.92 and 1.96 × 10⁵ m/s. With one relaxation time, the current's spin polarisation is 3%, in favour of the minority spin.", "The remaining notes are on the crystal's structure and ground state.", "The magnetic order is undecided, since the lowest states are too close to rank with confidence. DFT often gives a metal weak moments that the real one lacks, so this one's may not be real."]}, "run_times": {"this_property": ["r²SCAN+rVV10 single point with band energies, 5 runs (14 atoms, 192 k-points, spin-polarised): from 87 s (bands at 32 k-points) to 9.2 min (bands at 320 k-points) on 16 vCPUs (AMD EPYC), summing to 21 min.", "BoltzTraP2, band interpolation and Boltzmann transport, 3 runs (14 atoms, 13 bands): from 3 s (32 irreducible k-points) to 4 s (186 irreducible k-points) on 4 vCPUs (AMD EPYC), summing to 11 s.", "Together these used 5.6 vCPU-hours."]}}